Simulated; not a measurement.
{"material": "amorphous Si₇₃H₂₇ at 1.914 g/cm³", "family": "covalent amorphous films", "design": {"base": "Si", "second": "H", "second_percent": 27, "third": null, "third_percent": 0, "fourth": null, "fourth_percent": 0, "packing": 87}, "nominal_atomic_percent": {"H": 27.0, "Si": 73.0}, "method": "One cell of this glass, which learned potentials quenched from the melt and DFT then relaxed. One cell's values scatter about the glass's. Springs hindered gas molecules from forming while it was hot, and where there is Si they also hinder any O from bonding to C or H. The density is an input. So fast a quench leaves far more dangling bonds than a real film has, and the composition may really crystallise or unmix. VASP then calculated the cells in r²SCAN+rVV10 at one k-point, without spin. A cell counts as relaxed if no force is over 0.15 eV/Å. A learned potential proposes how the ions follow a strain or a field, and directions in which it slides are pinned. That can leave one cell's modulus a fifth too high. The moduli are Voigt's averages, an upper bound. Neighbours are counted within 0.4 Å of the sum of their covalent radii but not across four-membered rings, and their means are over the atoms other than hydrogen. The mean bond length averages each kind of bond's median, and leaves out bonds to hydrogen. The formation energy is from the elements' crystals and molecules, whose runs had their own cutoff and k-meshes, with no correction. The electrons' responses are plain r²SCAN's. The spectrum is of independent electrons on a finer mesh, with the empty bands raised by HSE06's shift. The index is at 633 nm, from ε∞ in a finite field, with that spectrum's dispersion. A defect's absorption can pull a cell's index below √ε∞.", "check_against_measurements": {"summary": "Against measurements on deposited films, at their measured densities, this method's mean error, and its root-mean-square error in a change, were: Young's modulus 15% high and 31% (9 cases, and 4 with no value); index 31% high and 76% (10 cases, and 7 with no value); dielectric constant κ 4% low and 23% (13 cases, and 1 with no value). Over amorphous materials of all sorts, they were 1% high and 2% for 50 bond lengths, and 1% high and 13% for 53 coordination numbers. The index did no better than predicting no change. No formation energy or thermal conductivity was compared.", "properties": {"Young's modulus": {"bar": "missed, with an error in a change of 31%, against a bar of 22% and 143% for predicting no change", "least_change_taken_as_resolved": "37%"}, "dielectric constant κ": {"bar": "missed, with an error in a change of 23%, against a bar of 15% and 40% for predicting no change", "least_change_taken_as_resolved": "27%"}, "mean bond length": {"bar": "missed, with an error in a change of 2.7% among films, against a bar of 2% and 22% for predicting no change", "least_change_taken_as_resolved": "4%"}, "mean coordination number": {"bar": "missed, with an error in a change of 13% (15% among films), against a bar of 10% and 69% for predicting no change", "least_change_taken_as_resolved": "17%"}}, "failed": {"refractive index": "an error in a change of 76%, against a bar of 3.5% and 18% for predicting no change"}}, "caution": "Some of these results are doubtful; see the notes after them.", "atoms_in_the_cell": {"H": 34, "Si": 92}, "density_g_per_cm3": 1.914, "youngs_modulus_gpa": 63.991, "mean_coordination": 4.0, "mean_bond_length_angstrom": 2.335, "formation_energy_ev_per_atom": 0.193, "pressure_gpa": 1.772, "static_dielectric_constant": 9.516, "refractive_index": 3.343, "bulk_modulus_gpa": 42.306, "shear_modulus_gpa": 25.639, "electronic_dielectric_constant": 8.693, "hse06_gap_between_levels_at_gamma_ev": 1.144, "failures": [], "structure_from_the_learned_potential": {"cubic_cell_side_angstrom": 13.145, "positions_angstrom": {"H": [[7.491, 9.736, 3.731], [7.252, 12.274, 6.721], [8.02, 4.315, 8.793], [4.611, 10.7, 4.616], [8.23, 5.687, 6.811], [12.314, 0.796, 5.322], [5.619, 8.177, 5.477], [11.045, 1.231, 9.145], [11.904, 11.396, 9.482], [9.549, 7.252, 8.013], [2.492, 1.181, 5.585], [7.319, 11.928, 3.324], [1.702, 9.109, 7.674], [7.811, 9.707, 7.986], [12.567, 5.23, 5.39], [8.903, 1.839, 7.421], [3.872, 0.16, 3.595], [0.072, 7.33, 7.96], [11.752, 8.804, 5.384], [12.039, 4.011, 4.067], [0.625, 11.187, 8.184], [1.052, 10.483, 4.229], [9.272, 8.564, 3.822], [1.634, 12.363, 3.498], [4.229, 11.652, 6.206], [4.877, 0.887, 5.627], [10.248, 3.4, 9.309], [12.996, 0.082, 8.02], [9.049, 3.209, 4.965], [9.112, 0.087, 3.84], [0.8, 4.244, 7.323], [9.864, 11.394, 8.341], [2.222, 3.423, 4.712], [12.028, 3.114, 6.404]], "Si": [[5.387, 3.045, 1.701], [9.877, 3.327, 1.938], [1.468, 1.582, 10.423], [12.888, 3.238, 7.608], [0.196, 6.224, 4.601], [1.698, 1.295, 0.99], [8.22, 2.012, 10.473], [6.283, 4.042, 12.953], [7.051, 11.894, 9.783], [0.237, 6.807, 0.547], [9.763, 4.981, 0.3], [9.879, 1.195, 0.987], [12.655, 11.474, 1.274], [8.917, 11.036, 0.266], [0.152, 7.149, 9.442], [6.717, 12.945, 2.427], [7.628, 7.854, 12.71], [11.655, 3.84, 9.493], [6.818, 5.278, 4.073], [1.286, 10.046, 1.252], [12.172, 8.153, 4.099], [4.417, 9.705, 3.528], [10.312, 8.547, 2.756], [3.658, 11.838, 11.386], [9.332, 11.886, 9.649], [2.213, 6.148, 9.963], [6.151, 6.263, 0.418], [3.871, 6.635, 0.338], [3.552, 4.983, 8.467], [3.669, 8.499, 12.248], [3.632, 3.863, 4.957], [1.786, 7.281, 5.949], [3.476, 10.811, 1.695], [4.098, 7.542, 10.202], [11.457, 6.033, 10.218], [6.797, 5.542, 6.423], [3.756, 2.21, 10.316], [10.507, 10.81, 2.001], [0.673, 13.042, 2.594], [12.764, 2.776, 11.264], [4.001, 1.413, 0.8], [7.747, 5.318, 9.85], [0.641, 3.368, 1.612], [11.366, 1.101, 12.246], [3.687, 10.951, 9.108], [4.233, 12.482, 7.444], [7.607, 1.906, 8.168], [4.9, 8.906, 8.561], [8.483, 8.561, 10.685], [4.712, 10.41, 12.937], [0.955, 9.249, 3.389], [11.71, 5.815, 12.517], [9.11, 7.089, 1.238], [4.684, 4.739, 3.149], [6.141, 3.323, 7.11], [4.687, 0.714, 11.786], [5.332, 2.244, 5.213], [0.45, 9.16, 10.529], [6.936, 0.362, 11.515], [7.139, 6.883, 2.457], [11.929, 3.028, 2.97], [3.218, 6.415, 2.504], [4.051, 2.771, 8.092], [3.506, 5.836, 6.34], [12.138, 0.877, 3.843], [4.541, 4.075, 11.415], [1.629, 13.066, 12.048], [5.366, 5.614, 9.871], [2.846, 8.101, 4.057], [0.785, 1.223, 8.214], [6.661, 1.945, 3.312], [4.391, 12.842, 2.275], [6.514, 12.982, 7.818], [6.914, 9.829, 0.548], [12.635, 12.308, 12.302], [7.974, 13.134, 0.429], [2.617, 5.208, 12.082], [11.946, 10.706, 10.801], [10.28, 12.974, 2.95], [2.768, 1.104, 7.043], [6.994, 9.614, 9.239], [8.269, 4.033, 11.76], [1.063, 5.564, 2.458], [9.42, 6.894, 9.454], [1.375, 8.58, 12.597], [0.501, 4.37, 12.709], [1.567, 10.173, 8.728], [10.172, 0.8, 10.272], [8.325, 3.484, 3.685], [6.539, 9.111, 2.776], [9.75, 10.361, 11.339], [5.284, 7.342, 6.674]]}}, "structure_relaxed_by_dft": {"cubic_cell_side_angstrom": 13.145, "positions_angstrom": {"H": [[7.526, 9.695, 3.69], [7.239, 12.257, 6.724], [7.965, 4.303, 8.762], [4.691, 10.693, 4.582], [8.259, 5.631, 6.765], [12.349, 0.784, 5.316], [5.691, 8.199, 5.486], [11.066, 1.209, 9.129], [11.852, 11.255, 9.446], [9.587, 7.254, 8.012], [2.436, 1.168, 5.569], [7.32, 11.873, 3.293], [0.79, 10.238, 7.698], [7.774, 9.737, 7.997], [12.64, 5.195, 5.399], [8.914, 1.793, 7.405], [3.876, 0.17, 3.586], [0.012, 7.388, 7.949], [11.727, 8.789, 5.287], [12.025, 4.012, 4.075], [0.953, 11.919, 9.422], [1.027, 10.463, 4.21], [9.303, 8.506, 3.771], [1.641, 12.315, 3.456], [4.218, 11.655, 6.178], [4.852, 0.876, 5.62], [10.229, 3.409, 9.257], [12.938, 0.121, 7.964], [9.086, 3.177, 4.959], [9.104, 0.099, 3.799], [0.84, 4.282, 7.389], [9.824, 11.331, 8.355], [2.211, 3.43, 4.686], [12.059, 3.178, 6.392]], "Si": [[5.403, 3.005, 1.698], [9.883, 3.288, 1.929], [1.441, 1.587, 10.413], [12.907, 3.273, 7.611], [0.27, 6.221, 4.655], [1.714, 1.263, 0.966], [8.248, 1.992, 10.453], [6.311, 3.989, 12.951], [7.032, 11.895, 9.783], [0.35, 6.712, 0.549], [9.78, 4.927, 0.278], [9.885, 1.156, 0.976], [12.649, 11.457, 1.24], [8.889, 11.021, 0.265], [0.177, 7.164, 9.413], [6.699, 12.905, 2.422], [7.605, 7.811, 12.683], [11.63, 3.863, 9.487], [6.834, 5.233, 4.056], [1.292, 10.032, 1.26], [12.195, 8.088, 4.045], [4.44, 9.668, 3.526], [10.337, 8.502, 2.693], [3.695, 11.814, 11.351], [9.319, 11.844, 9.662], [2.216, 6.109, 9.912], [6.142, 6.213, 0.396], [3.875, 6.626, 0.332], [3.601, 4.969, 8.429], [3.709, 8.487, 12.241], [3.624, 3.872, 4.937], [1.817, 7.382, 6.012], [3.495, 10.78, 1.692], [4.08, 7.514, 10.194], [11.477, 6.062, 10.226], [6.81, 5.518, 6.414], [3.742, 2.215, 10.293], [10.502, 10.781, 1.979], [0.678, 13.014, 2.565], [12.724, 2.764, 11.249], [4.012, 1.392, 0.77], [7.748, 5.308, 9.837], [0.658, 3.342, 1.609], [11.369, 1.06, 12.242], [3.691, 10.899, 9.04], [4.227, 12.484, 7.422], [7.618, 1.89, 8.155], [4.877, 8.853, 8.533], [8.443, 8.535, 10.667], [4.73, 10.407, 12.925], [0.976, 9.213, 3.388], [11.728, 5.848, 12.544], [9.133, 7.067, 1.176], [4.703, 4.718, 3.126], [6.15, 3.299, 7.084], [4.687, 0.712, 11.742], [5.306, 2.232, 5.2], [0.464, 9.13, 10.575], [6.937, 0.361, 11.503], [7.167, 6.825, 2.429], [11.934, 3.027, 2.973], [3.264, 6.421, 2.513], [4.058, 2.746, 8.072], [3.495, 5.849, 6.309], [12.157, 0.863, 3.839], [4.549, 4.045, 11.425], [1.633, 13.036, 12.011], [5.377, 5.609, 9.886], [2.871, 8.084, 4.072], [0.76, 1.227, 8.2], [6.659, 1.9, 3.326], [4.373, 12.823, 2.261], [6.503, 12.978, 7.814], [6.906, 9.787, 0.541], [12.638, 12.261, 12.254], [7.957, 13.133, 0.421], [2.63, 5.208, 12.059], [11.906, 10.622, 10.8], [10.295, 12.944, 2.948], [2.746, 1.098, 7.023], [6.951, 9.616, 9.25], [8.286, 4.006, 11.731], [1.144, 5.497, 2.531], [9.429, 6.885, 9.449], [1.419, 8.56, 12.612], [0.52, 4.338, 12.702], [1.429, 10.57, 9.005], [10.187, 0.76, 10.25], [8.336, 3.428, 3.687], [6.553, 9.055, 2.76], [9.72, 10.315, 11.359], [5.305, 7.326, 6.643]]}}, "notes_on_the_results": {"known_limit": "A later test found that the cells of amorphous Si₇₃H₂₇ at 1.914 g/cm³ (a packing of 87) have partly unmixed. On average, Si is 92% of the atoms in a cell's richer half and 55% in the other, where a random mix would give about 79% and 67%. The means over the cells may therefore depend on their size, and needn't be a uniform film's. "}, "run_times": ["melt and quenches on learned NEPs in LAMMPS, and an anneal on PET-MAD-S 1.6, 6 runs (125 to 126 atoms): 5,116 to 5,196 s each on 4 vCPUs (AMD EPYC).", "r²SCAN+rVV10 relaxation in VASP, 6 runs (125 to 126 atoms): 371 to 806 s each on 16 vCPUs (AMD EPYC, Intel Xeon).", "r²SCAN response to a field in VASP, 4 runs (125 to 126 atoms): 660 to 1,163 s each on 16 vCPUs (AMD EPYC, Intel Xeon).", "r²SCAN+rVV10 force constants in VASP, 4 runs (125 to 126 atoms): 527 to 681 s each on 16 vCPUs (AMD EPYC).", "r²SCAN+rVV10 elastic constants in VASP, 6 runs (125 to 126 atoms): 530 to 1,043 s each on 16 vCPUs (AMD EPYC, Intel Xeon).", "HSE06 levels in VASP, 4 runs (125 to 126 atoms): 103 to 147 s each on 16 vCPUs (AMD EPYC, Intel Xeon).", "r²SCAN optical spectrum in VASP, 4 runs (125 to 126 atoms): 356 to 466 s each on 16 vCPUs (AMD EPYC).", "r²SCAN response to a field in VASP (again, by damped steps, as the Born charges had missed their sum rule) (126 atoms): 2,106 s on 16 vCPUs (AMD EPYC)."]}